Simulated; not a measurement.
{"material": "Fe₂P on 6H-SiC(000-1)", "family": "contacts to silicon carbide", "design": {"semiconductor": "6H-SiC", "face": "(000-1)", "contact": "Fe2P"}, "method": "Our DFT code. The contact is strained by up to 7% to fit the semiconductor's face, in up to eight orientations. For each, the learned potential PET-MAD searches where the two crystals end and how their outer atoms lie. Cells are ranked by its interface energy plus its energy for straining 1 nm of the contact. The lowest four, of those within 0.4 J/m² of the lowest, are relaxed in r²SCAN with PAW at 480 eV. Each alternates semiconductor and contact, with no vacuum and two interfaces, which are searched separately. Unless the face is polar, its barrier is the mean of the two. The electrostatic potential in the semiconductor's middle places the bulk's HSE06 band edges against r²SCAN's Fermi level, and the result is the mean over the cells. A cell's k-mesh is shifted to leave out the zone's centre and its other high-symmetry points, so that r²SCAN's narrow gap holds the Fermi level back less. VASP supplied the edges' small steps from the k-mesh to the true extrema, and the valence edge's rise by spin–orbit coupling.", "check_against_measurements": {"summary": "This method failed its comparison with measurements on such contacts. Against 8 published barriers of cleanly laid or reacted contacts on bare 6H-SiC, it was 0.39 eV off (root mean square), and 0.18 eV too high on average. Seven more, on oxygen-covered 3C-SiC, were 0.71 eV too low. Over all 15, the difference between two contacts was 0.51 eV off, which is worse than the 0.41 eV of predicting none, and had the right sign in only 12 of 23 pairs that differ by 0.2 eV or more. Most compounds, and interface energies, are unchecked. The calculated gaps are 0.11 to 0.14 eV under the measured ones in Hara's thesis (Kyoto University). So these values are this method's, and aren't known to be a real contact's.", "properties": {}}, "no_result": "1 of its 1 cells gave no result, as their electrons didn't reach self-consistency, their distances or energies were impossible, or their runs were lost.", "run_times": ["structure search with the learned potential PET-MAD, 2 runs (110 to 206 atoms): 690 to 959 s each on 16 vCPUs (AMD EPYC)."]}